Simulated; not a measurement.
{"formula": "K3LiCr2Cl9", "space_group": "P-3m1", "property": "magnetic ground state among collinear orders", "method": {"name": "r²SCAN+U (U = 1 eV on Cr)", "program": "dft", "known_error": "On oxides and halides with a U in our tests, it told rightly whether a magnet has a net moment or is an antiferromagnet in 158 of 184, missed measured ordered moments by 0.3 μB on average, and gave an order to 10 of 11 that really have none. Its competing phases and elements may have used any of our builds. Put on one zero, their energies agreed within 0.13 meV per atom in nine of ten, but about one magnetic run in fifty ended in another state."}, "notes": ["The moments are spins alone, and a site's is that within a sphere whose radius is about 0.4 of its atom's shortest bond.", "A label such as Cl1 counts that element's sites, in the structure's order.", "In our tests on five chlorides and bromides, the gap in r²SCAN with a U was up to 1.5 eV too narrow."], "caution": "Some of these results are doubtful; see the notes after them.", "structure": {"cell": {"a": 6.943, "c": 8.529}, "sites": [["K", "1a", 0, 0, 0], ["K", "2d", "1/3", "2/3", 0.3476], ["Li", "1b", 0, 0, 0.5], ["Cr", "2d", "1/3", "2/3", 0.8304], ["Cl", "3e", 0.5, 0, 0], ["Cl", "6i", 0.1698, 0.8302, 0.6745]], "relaxed_in": "r²SCAN+U (U = 1 eV on Cr)", "starting_structure": "a calculated one from the Alexandria database"}, "values": {"magnetic_order": "ferromagnetic", "kind_of_order_is_decided_in_this_method": false, "net_moment_μB_per_formula_unit": 7.0, "magnetisation_T": 0.23, "site_moments_μB": {"Cr": 3.12, "Cl1": -0.02}, "list_of_orders": [{"order": "parallel spins", "energy_meV_per_magnetic_atom": 0}, {"order": "spins opposed in none of the Cr–Cr pairs at 4.92 Å, none at 4.98 Å and 3/5 at 6.91 Å", "energy_meV_per_magnetic_atom": 0.9}, {"order": "spins opposed in half of the Cr–Cr pairs at 4.92 Å, none at 4.98 Å and 4/5 at 6.91 Å", "energy_meV_per_magnetic_atom": 2.1}, {"order": "spins opposed in half of the Cr–Cr pairs at 4.92 Å, none at 4.98 Å and 3/5 at 6.91 Å", "energy_meV_per_magnetic_atom": 2.3}, {"order": "spins opposed in all of the Cr–Cr pairs at 4.92 Å, all at 4.98 Å and none at 6.91 Å", "energy_meV_per_magnetic_atom": 169}]}, "ground_state": {"method": "r²SCAN+U", "program": "dft", "energy_above_hull_meV_per_atom": 33}, "notes_on_the_results": {"notes": ["By their coarse meshes of k-points, the list's energies can be several meV off.", "The magnetic order is undecided, since the lowest states are too close to rank with confidence. The values are for one of them. The pairs that Cl bridges at over 140° are Cr–Cl–Cr at 4.94 Å (180°).", "This is the lowest state found from 13 collinear starts. The list's distances and energies, per Cr, are from rougher runs with fewer k-points, on the structure relaxed from parallel spins. In the rougher runs, an opposed order at +2.3 meV per Cr has a gap in r²SCAN+U that is 0.08 eV wider than parallel spins'. The list leaves out further states, from +4.2 up. In the list, the state at +169 is a metal.", "In its magnetic order, a distortion strains the crystal by up to 0.7% and shifts atoms by up to 0.06 Å, which is averaged out in the structure that is given. Before that averaging, Cr has 6 Cl at 2.34 to 2.49 Å.", "The electrons with a U may settle in several states, and this is the lowest that a search found in this cell. A run that starts from free atoms' orbitals, with high parallel spins, ends instead in a metal. That lies 3 meV per atom above the lowest state that a search of the orbitals finds, with both on a starting guess that a learned potential had relaxed and DFT hadn't."]}}